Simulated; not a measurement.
{"material": "amorphous SiO₂/largely crystalline HfO₂ with an oxide layer of 75% Ca and 25% V", "family": "dipole layers between amorphous silica and largely crystalline hafnia", "design": {"dopant": "Ca", "codopant": "V", "share": 25}, "added_cations_1e14_per_cm2": {"Ca": 5.44, "V": 1.81}, "method": "Learned potentials made this structure. NEP89 quenched the two films, and PET-MAD relaxed them, and then, with every mass set to 25 u, melted the middle of the stack at 5000 K, held it at 3200 K for 4.5 ps, cooled it to 1400 K in 9 ps and then to 100 K, and relaxed it. r²SCAN at 500 eV (PAW, Γ point, dipole correction) then relaxed it for up to 12 steps, towards 0.12 eV/Å. Atoms tagged 0 stayed where the potentials put them, and those tagged 2 moved as one body. The undoped stacks' and crystalline oxides' values were calculated beforehand in the DFT code, with the same PAW files. A threshold shift is the vacuum step of a blank, which is the same stack with a layer of HfO₂, less this stack's.", "check_against_measurements": "This method missed its check: for six elements, differences between mean shifts were 0.32 V off, where 0.25 was allowed and predicting no change gives 0.44. That supports a large change's direction, and not its size. The other quantities are unchecked. No measured shift was compared for Ca. No measured shift was compared for V.", "limits": "There is no silicon channel, gate metal or fixed charge, and the layer was put at the interface by hand. The potentials have no explicit long-range electrostatics. PET-MAD's energies favour large dipoles more than r²SCAN's do, so it probably exaggerates differences between layers. The slab's free faces can set its gap. The melt's height is fixed by an assumed volume for each oxide, which the added thickness mostly repeats.", "note": "This is one small glass. Its step scatters from glass to glass by 0.6 to 1.2 V, depending on the layer, so only the mean of many is a prediction. A state's shares are as the DFT code divides it among the atoms, and another division would give other shares.", "zero_of_the_shifts": "The blank only adds HfO₂ to HfO₂, which should shift nothing, yet its vacuum step lies 0.26 ± 0.05 V from that of the stack with no layer, for an unknown cause. So the zero of these shifts is unsure by about that much, and those from the blank were mostly more negative than the measured ones.", "threshold_shift_of_all_cells_V": {"mean": -0.585, "standard_error": 0.078, "cells": 127, "mean_from_the_stack_with_no_layer": -0.326}, "r2SCAN": {"vacuum_step_hafnia_less_silica_eV": -2.018, "slab_gap_eV": 2.292, "highest_filled_state_shares": {"O": 0.95, "Si": 0.02, "Hf": 0.0, "V": 0.0, "Ca": 0.03}, "lowest_empty_state_shares": {"O": 0.25, "Si": 0.01, "Hf": 0.0, "V": 0.73, "Ca": 0.0}, "threshold_shift_V": 0.09, "largest_force_left_eV_per_angstrom": 0.148, "dopants": {"Ca": {"effective_coordination_number": 5.26, "oxygen_bond_angstrom": 2.372, "share_of_its_oxygens_on_Si": 0.52, "share_of_its_oxygens_on_Hf": 0.52}, "V": {"effective_coordination_number": 3.72, "oxygen_bond_angstrom": 1.714, "share_of_its_oxygens_on_Si": 0.43, "share_of_its_oxygens_on_Hf": 0.14}}, "Si_O_Si_bridges": 41, "oxygens_on_one_Si": 14, "O_O_bonds": 0}, "structure_from_the_learned_potentials": {"cell_angstrom": [10.5, 10.5, 29.0], "elements": "O O O O Si O O Si Si Si O O Si O O O O Si Si O O O O O Si Si O Si O O O O O Si Si Si O Si Si Si Si O O O O O O Si O O O O O O O O O O Si Si Si O O Si O O Si O O O Si O O O O O Hf O O Hf O O O O Hf O O O O O O O Hf O Hf O Hf O O Hf O O Hf Hf Hf Hf O Hf Hf O O Hf O O Hf O O O O O O Hf Hf O Hf O O O O O Hf Hf Hf O O Hf O Hf O O Hf O O O O O V Ca O Ca O O Ca O Ca O Ca O Ca O O O V", "tags": "1011010000011000100100010110010101111111100011011001010111101110100100012111122221221221111122111222111211122112121221212111211212122222122112221111111111111111111", "positions_angstrom": [[4.565, 7.255, 11.841], [8.428, 9.501, 7.435], [1.214, 2.563, 9.646], [3.987, 9.493, 18.081], [6.46, 1.243, 5.959], [7.957, 7.319, 12.19], [7.334, 5.438, 5.676], [0.918, 10.482, 6.473], [5.293, 10.36, 8.204], [8.407, 6.592, 6.134], [3.147, 2.494, 6.042], [8.749, 5.302, 14.855], [7.618, 8.691, 11.41], [2.041, 4.934, 6.012], [6.105, 4.55, 7.926], [6.341, 0.931, 7.551], [5.225, 0.17, 9.787], [0.314, 2.493, 8.286], [7.405, 8.448, 8.131], [1.783, 9.91, 10.21], [0.814, 1.424, 7.195], [8.409, 8.034, 5.304], [5.873, 8.886, 7.742], [4.797, 5.328, 10.04], [0.693, 5.272, 6.88], [4.807, 8.713, 12.551], [2.006, 1.336, 11.875], [3.574, 0.929, 6.087], [9.287, 2.164, 8.679], [5.264, 2.749, 9.685], [3.861, 0.274, 7.563], [3.654, 9.802, 12.118], [2.281, 0.068, 5.575], [0.561, 9.443, 9.262], [5.637, 6.741, 16.822], [1.31, 5.133, 12.08], [2.92, 5.159, 11.823], [1.185, 6.656, 9.621], [9.033, 1.202, 9.979], [8.343, 3.76, 14.779], [2.132, 10.208, 11.778], [7.872, 6.982, 7.626], [10.147, 10.115, 5.524], [5.003, 0.852, 5.289], [6.189, 9.277, 11.938], [0.214, 7.95, 9.801], [0.218, 3.897, 7.545], [5.885, 1.489, 10.489], [1.244, 9.555, 12.949], [9.927, 5.966, 6.109], [1.153, 6.205, 8.107], [4.303, 6.819, 17.754], [7.592, 0.254, 5.298], [10.171, 0.312, 15.484], [3.555, 4.084, 8.053], [8.758, 9.726, 11.931], [0.601, 5.576, 10.655], [7.484, 1.295, 10.328], [0.92, 2.331, 11.236], [6.264, 4.364, 6.294], [3.783, 6.202, 10.938], [9.777, 10.356, 9.515], [2.717, 7.021, 10.006], [4.898, 4.13, 8.966], [9.88, 1.737, 11.302], [6.743, 2.852, 5.844], [3.355, 4.049, 6.427], [0.892, 3.582, 12.233], [0.94, 9.397, 7.677], [4.732, 4.597, 5.738], [8.635, 9.6, 5.826], [7.533, 8.539, 9.751], [4.458, 9.488, 21.896], [6.755, 0.928, 14.29], [4.014, 4.362, 16.872], [6.157, 0.699, 19.454], [5.168, 5.907, 19.644], [7.226, 0.742, 23.655], [1.929, 9.487, 21.69], [0.686, 2.489, 23.278], [7.226, 7.744, 23.667], [5.493, 6.011, 15.378], [7.226, 4.237, 23.662], [4.783, 4.243, 23.704], [2.807, 0.684, 18.076], [4.783, 7.737, 23.707], [4.462, 2.491, 21.891], [1.346, 2.059, 18.502], [9.426, 2.463, 17.83], [8.942, 7.759, 20.114], [6.128, 4.068, 19.589], [4.758, 8.606, 14.134], [5.931, 2.489, 23.284], [9.705, 9.488, 21.899], [2.407, 3.974, 18.226], [0.793, 6.091, 13.22], [5.154, 2.361, 19.818], [4.784, 0.741, 23.707], [7.178, 5.997, 21.706], [5.93, 9.488, 23.288], [6.27, 7.848, 19.543], [9.296, 6.103, 18.041], [0.328, 2.082, 16.406], [0.681, 5.989, 23.28], [10.182, 2.586, 19.671], [10.262, 9.371, 19.729], [9.504, 0.708, 20.134], [3.343, 7.739, 22.175], [5.926, 5.99, 23.288], [8.998, 4.225, 20.062], [1.27, 3.829, 16.539], [8.59, 7.741, 22.189], [7.179, 3.357, 15.805], [7.176, 9.49, 21.702], [2.476, 7.854, 18.324], [4.46, 5.991, 21.888], [10.039, 4.243, 23.709], [3.943, 2.378, 18.252], [1.98, 7.742, 23.654], [3.651, 0.653, 20.14], [9.706, 5.992, 21.894], [0.023, 5.909, 19.627], [5.111, 9.522, 19.773], [1.296, 9.79, 18.465], [3.346, 4.24, 22.172], [3.722, 7.709, 20.079], [3.667, 4.486, 19.959], [1.933, 2.492, 21.69], [6.529, 5.881, 17.938], [1.98, 4.236, 23.647], [10.396, 9.075, 16.281], [3.348, 0.739, 22.173], [8.594, 4.241, 22.187], [10.04, 0.74, 23.707], [9.709, 2.493, 21.895], [0.685, 9.487, 23.279], [9.586, 7.957, 14.971], [8.597, 0.74, 22.184], [1.98, 0.737, 23.643], [1.724, 8.218, 16.357], [7.903, 7.531, 18.324], [1.93, 5.996, 21.694], [10.037, 7.737, 23.711], [7.182, 2.495, 21.701], [7.654, 3.252, 13.298], [2.927, 5.166, 14.677], [4.308, 4.598, 15.257], [7.761, 4.006, 17.892], [5.606, 1.8, 12.053], [7.442, 7.124, 14.362], [9.21, 9.083, 17.942], [9.697, 2.822, 14.872], [10.156, 7.931, 12.605], [1.709, 5.967, 18.168], [2.887, 9.609, 14.759], [4.778, 3.1, 14.37], [0.51, 5.737, 15.405], [0.959, 7.709, 19.768], [9.094, 0.838, 13.47], [2.181, 0.906, 16.217], [6.704, 7.953, 16.633], [0.983, 4.168, 19.732], [6.198, 2.304, 13.66]]}, "structure_after_r2SCAN": {"cell_angstrom": [10.5, 10.5, 29.0], "elements": "O O O O Si O O Si Si Si O O Si O O O O Si Si O O O O O Si Si O Si O O O O O Si Si Si O Si Si Si Si O O O O O O Si O O O O O O O O O O Si Si Si O O Si O O Si O O O Si O O O O O Hf O O Hf O O O O Hf O O O O O O O Hf O Hf O Hf O O Hf O O Hf Hf Hf Hf O Hf Hf O O Hf O O Hf O O O O O O Hf Hf O Hf O O O O O Hf Hf Hf O O Hf O Hf O O Hf O O O O O V Ca O Ca O O Ca O Ca O Ca O Ca O O O V", "tags": "1011010000011000100100010110010101111111100011011001010111101110100100012111122221221221111122111222111211122112121221212111211212122222122112221111111111111111111", "positions_angstrom": [[4.739, 7.409, 11.513], [8.428, 9.501, 7.435], [1.216, 2.468, 9.656], [3.587, 8.87, 17.807], [6.46, 1.243, 5.959], [7.826, 7.224, 12.096], [7.334, 5.438, 5.676], [0.918, 10.482, 6.473], [5.293, 10.36, 8.204], [8.407, 6.592, 6.134], [3.147, 2.494, 6.042], [8.35, 5.058, 14.675], [7.63, 8.64, 11.362], [2.041, 4.934, 6.012], [6.105, 4.55, 7.926], [6.341, 0.931, 7.551], [5.218, 0.142, 9.783], [0.314, 2.493, 8.286], [7.405, 8.448, 8.131], [1.871, 9.818, 10.168], [0.814, 1.424, 7.195], [8.409, 8.034, 5.304], [5.873, 8.886, 7.742], [4.758, 5.264, 10.083], [0.693, 5.272, 6.88], [4.904, 8.737, 12.436], [1.781, 1.094, 11.976], [3.574, 0.929, 6.087], [9.287, 2.164, 8.679], [5.292, 2.736, 9.649], [3.861, 0.274, 7.563], [3.708, 9.812, 12.153], [2.281, 0.068, 5.575], [0.586, 9.432, 9.264], [5.256, 6.226, 16.599], [1.378, 5.114, 12.117], [2.973, 5.452, 11.984], [1.195, 6.66, 9.614], [9.029, 1.221, 9.974], [8.001, 3.527, 14.492], [2.144, 10.019, 11.766], [7.872, 6.982, 7.626], [10.147, 10.115, 5.524], [5.003, 0.852, 5.289], [6.297, 9.391, 11.957], [0.2, 7.935, 9.787], [0.218, 3.897, 7.545], [5.865, 1.469, 10.472], [1.363, 9.071, 12.808], [9.927, 5.966, 6.109], [1.153, 6.205, 8.107], [3.925, 6.263, 17.54], [7.592, 0.254, 5.298], [9.522, -0.049, 15.252], [3.555, 4.084, 8.053], [8.856, 9.564, 11.863], [0.683, 5.582, 10.69], [7.48, 1.247, 10.374], [0.911, 2.236, 11.251], [6.264, 4.364, 6.294], [3.815, 6.289, 10.88], [9.842, 10.392, 9.554], [2.736, 7.035, 9.925], [4.898, 4.13, 8.966], [9.814, 1.815, 11.312], [6.743, 2.852, 5.844], [3.355, 4.049, 6.427], [1.157, 3.519, 12.168], [0.94, 9.397, 7.677], [4.732, 4.597, 5.738], [8.635, 9.6, 5.826], [7.525, 8.539, 9.731], [3.964, 8.826, 21.616], [6.369, 0.641, 14.245], [3.704, 3.859, 16.786], [5.688, 0.072, 19.225], [4.775, 5.281, 19.36], [6.732, 0.08, 23.376], [1.434, 8.824, 21.41], [0.192, 1.826, 22.998], [6.732, 7.082, 23.387], [5.045, 5.566, 15.142], [6.732, 3.575, 23.382], [4.289, 3.58, 23.424], [2.364, 0.018, 17.812], [4.289, 7.074, 23.427], [3.968, 1.828, 21.611], [0.898, 1.403, 18.222], [8.974, 1.909, 17.591], [8.505, 7.121, 19.85], [5.702, 3.423, 19.259], [4.859, 8.302, 13.966], [5.437, 1.827, 23.005], [9.211, 8.826, 21.619], [2.01, 3.328, 17.979], [0.643, 5.902, 13.266], [4.681, 1.744, 19.534], [4.29, 0.079, 23.427], [6.683, 5.335, 21.427], [5.436, 8.826, 23.008], [5.873, 7.22, 19.281], [8.904, 5.455, 17.783], [-0.144, 1.568, 16.173], [0.187, 5.327, 23.001], [9.75, 1.938, 19.424], [9.859, 8.712, 19.51], [9.078, 0.054, 19.863], [2.849, 7.076, 21.896], [5.432, 5.327, 23.008], [8.56, 3.575, 19.801], [0.997, 3.194, 16.28], [8.096, 7.078, 21.909], [6.704, 3.064, 15.379], [6.682, 8.828, 21.423], [2.053, 7.2, 18.088], [3.966, 5.329, 21.608], [9.544, 3.58, 23.429], [3.513, 1.697, 17.92], [1.486, 7.08, 23.374], [3.166, 0.01, 19.86], [9.212, 5.33, 21.615], [-0.388, 5.243, 19.388], [4.687, 8.87, 19.513], [0.918, 9.127, 18.293], [2.852, 3.578, 21.893], [3.307, 7.063, 19.831], [3.27, 3.783, 19.722], [1.439, 1.829, 21.41], [6.152, 5.312, 17.658], [1.486, 3.574, 23.367], [10.199, 8.802, 16.087], [2.854, 0.077, 21.893], [8.1, 3.579, 21.908], [9.545, 0.078, 23.427], [9.215, 1.83, 21.615], [0.191, 8.824, 23.0], [9.374, 7.632, 14.856], [8.102, 0.078, 21.905], [1.485, 0.075, 23.364], [1.397, 7.564, 16.163], [7.565, 6.939, 18.039], [1.436, 5.333, 21.414], [9.543, 7.075, 23.431], [6.688, 1.832, 21.421], [7.423, 2.913, 13.063], [2.47, 4.691, 14.648], [3.883, 4.136, 15.144], [7.34, 3.432, 17.614], [5.444, 1.696, 12.009], [7.118, 6.957, 14.19], [8.912, 8.466, 17.678], [9.319, 2.589, 14.763], [10.042, 7.694, 12.549], [1.298, 5.312, 17.936], [2.757, 8.773, 14.613], [4.301, 2.643, 14.279], [0.156, 5.365, 15.363], [0.528, 7.037, 19.535], [8.645, 0.735, 13.261], [1.508, -0.04, 15.989], [6.306, 7.457, 16.451], [0.563, 3.504, 19.479], [5.893, 2.074, 13.702]]}, "run_times": ["melt and quench of 2 cells with the learned potential PET-MAD, 64 runs (163 atoms): 2,409 to 5,309 s each on 4 vCPUs (AMD EPYC, Intel Xeon).", "r²SCAN relaxation, 127 runs (163 atoms): 123 to 1,104 s each on 16 vCPUs (AMD EPYC, Intel Xeon).", "HSE06 single point, 4 runs (163 atoms): 705 to 958 s each on 16 vCPUs (AMD EPYC, Intel Xeon)."]}